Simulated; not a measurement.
{"formula": "Sr2CaWO6", "space_group": "P2_1/c", "property": "relaxed structure and ground state", "method": {"name": "LAK", "program": "VASP 6.6.1", "in_general": "The crystal is relaxed with density functional theory in VASP, a plane-wave PAW code, using LAK, a meta-GGA functional, with spin. DFT starts from a learned potential's guess (PET-MAD or PET-OMat) where that lies near the starting structure, and from the starting structure too where the guess goes far. A few collinear magnetic orders are tried wherever a moment survives, and the relaxation keeps the starting symmetry unless such an order lowers it. All this is at 0 K, for perfectly ordered crystals, without zero-point energy, spin–orbit coupling, a Hubbard U or long-range dispersion forces. VASP gives the energies, forces and stresses, and our own optimiser moves the atoms and the cell, with the stress corrected for the finite cutoff."}, "values": {"volume_Å3_per_atom": 14.12, "density_g_per_cm3": 5.82, "formation_energy_eV_per_atom": -3.083, "band_gap_eV": 3.72, "least_direct_gap_eV": 3.74, "magnetic_order": "none"}, "structure": {"cell": {"a": 5.798, "b": 5.914, "c": 10.082, "beta": 125.2}, "sites": [["Sr", "4e", 0.24, 0.0423, 0.7489], ["Ca", "2a", 0, 0, 0], ["W", "2d", 0.5, 0, 0.5], ["O", "4e", 0.1935, 0.1873, 0.4613], ["O", "4e", 0.2703, 0.7332, 0.4538], ["O", "4e", 0.3537, 0.0266, 0.2733]], "relaxed_in": "LAK", "starting_structure": "a measured one from the Crystallography Open Database", "before_relaxation": {"space_group": "P2_1/c", "cell": {"a": 5.8, "b": 5.813, "c": 10.047, "beta": 125.23}, "sites": [["Sr", "4e", 0.2488, 0.0358, 0.7498], ["Ca", "2a", 0, 0, 0], ["W", "2d", 0.5, 0, 0.5], ["O", "4e", 0.181, 0.169, 0.458], ["O", "4e", 0.299, 0.717, 0.46], ["O", "4e", 0.355, 0.018, 0.276]]}}, "measured": ["Measured at 293 K: a = 5.800 Å, b = 5.813 Å, c = 10.047 Å and β = 125.23° (Madariaga et al., Acta Crystallographica B, 2010; COD 2104688). The relaxed volume is 2.1% larger. In the measured cell, the relaxed fractional coordinates put every atom within 0.17 Å of its measured place."], "notes_on_the_results": {"notes": ["Relaxed Sr₂CaWO₆: space group P2_1/c, 20 atoms in the primitive cell, 14.12 Å³ per atom, 5.82 g/cm³", "Neighbours: Sr has 8 O at 2.52 to 2.92 Å [2 more O at 3.34 to 3.41 Å]. Ca has 6 O (2 at 2.30, 2 at 2.31 and 2 at 2.33 Å) [CaO₆ octahedron]. W has 6 O (4 at 1.93 and 2 at 1.94 Å) [WO₆ octahedron]. O1 has 1 W at 1.93 Å, 1 Ca at 2.31 Å and 3 Sr (1 at 2.55, 1 at 2.81 and 1 at 2.88 Å). O2 has 1 W at 1.94 Å, 1 Ca at 2.33 Å and 3 Sr (1 at 2.56, 1 at 2.78 and 1 at 2.92 Å). O3 has 1 W at 1.93 Å, 1 Ca at 2.30 Å and 2 Sr at 2.52 and 2.61 Å. The shortest Sr–Ca distance is 3.40 Å and Sr–W 3.41 Å.", "DFT ends in this structure both from the starting structure and from a learned potential's guess.", "Formation energy: −3.083 eV per atom, from fcc Sr (space group Fm-3m), fcc Ca (space group Fm-3m), bcc W (space group Im-3m) and O₂ molecules.", "Magnetism: no moments survive from a start with parallel spins.", "Band gap (LAK): 3.72 eV, indirect, from a point near k = (0.02, 0.34, 0.2) to Γ. The least direct gap is 3.74 eV, at Γ. Here k is in the reciprocal axes of the conventional cell."]}, "run_times": {"this_calculation": ["VASP, LAK single point, 2 runs (20 atoms, 24 k-points, spin-polarised, light settings): 34 to 36 min each on 4 vCPUs.", "VASP, LAK single point (20 atoms, 72 k-points): 3.8 min on 16 vCPUs (AMD EPYC).", "The learned potential PET-OMat, finite-difference Hessian to precondition DFT's relaxation, 2 runs (20 atoms): 10 to 11 s each on 4 vCPUs (AMD EPYC).", "VASP, LAK relaxation, 2 runs (20 atoms): 7.1 min (24 k-points, 4 steps) and 9.8 min (12 k-points, 7 steps) on 16 vCPUs (AMD EPYC).", "VASP, LAK single point with band energies (20 atoms, 36 k-points, bands at 149 k-points): 12 min on 16 vCPUs (AMD EPYC).", "Together these used 14 vCPU-hours."]}}